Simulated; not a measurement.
{"formula": "CaMg2Br6", "space_group": "C2/m", "property": "effective masses", "method": {"name": "r²SCAN+rVV10 without spin–orbit coupling or phonons, as the bare bands' conductivity masses, averaged over each edge's carriers at 300 K", "program": "The DFT code and BoltzTraP2 26.3.1", "known_error": "In our tests against HSE06 with spin–orbit coupling, r²SCAN's mean masses were 8% off for the electrons of 12 semiconductors and 13% off for the holes of nine, which were mostly too light."}, "notes": ["A carrier's mass is the harmonic mean over directions.", "The distance to the next band is the least at one k-point, among the states within 0.1 eV of the edge.", "The remaining notes are on the crystal's structure and ground state.", "The gap of a halide in r²SCAN+rVV10 is typically 25 to 35% too narrow, by our tests."], "structure": {"cell": {"a": 16.868, "b": 3.946, "c": 7.871, "beta": 101.52}, "sites": [["Ca", "2a", 0, 0, 0], ["Mg", "4i", 0.3303, 0, 0.6606], ["Br", "4i", 0.1735, 0, 0.1069], ["Br", "4i", 0.1694, 0, 0.5738], ["Br", "4i", 0.4924, 0, 0.7359]], "relaxed_in": "r²SCAN+rVV10", "starting_structure": "a calculated one from the Alexandria database"}, "values": {"electron_mass_mₑ": 0.48, "electron_masses_by_direction_mₑ": {"along b": 0.38, "at 12° from the normal to the ab plane": 0.45, "at 12° from a": 0.71}, "electron_mass_within_layers_mₑ": 0.43, "electron_density_of_states_mass_mₑ": 0.45, "effective_density_of_conduction_states_at_300_K_per_cm3": 7.7e+18, "conduction_bottom_at": "Γ", "distance_to_the_next_conduction_band_eV": 0.31, "hole_mass_mₑ": 1.3, "hole_masses_by_direction_mₑ": {"at 18° from [10−1]": 0.57, "along b": 3.9, "at 23° from [101]": 4.2}, "hole_mass_within_layers_mₑ": 4.0, "hole_density_of_states_mass_mₑ": 2.3, "effective_density_of_valence_states_at_300_K_per_cm3": 8.6e+19, "valence_top_at": "Γ", "distance_to_the_next_valence_band_eV": 0.13}, "ground_state": {"method": "r²SCAN+rVV10", "program": "dft", "energy_above_hull_meV_per_atom": 15, "magnetic_order": "none"}, "run_times": {"this_property": ["r²SCAN+rVV10 single point with band energies, 5 runs (9 atoms, 36 k-points): from 7 s (bands at 286 k-points) to 23 s (bands at 320 k-points) on 16 vCPUs (Intel Xeon), summing to 58 s.", "BoltzTraP2, band interpolation and Boltzmann transport (9 atoms, 7 bands, 583 irreducible k-points): 8 s on 4 vCPUs (AMD EPYC).", "Together these used 16 vCPU-minutes."]}}